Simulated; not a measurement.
{"formula": "AgMgPuCl6", "space_group": "P-31c", "property": "relaxed structure and formation energy", "method": {"name": "r²SCAN+U (U = 1 eV on Pu)", "program": "dft", "known_error": "On 18 oxides and halides of Np and Pu in our tests, each left out of the fit of its elements' energies, it missed measured formation enthalpies by 0.04 eV per atom on average, but, partly against estimated enthalpies, it put some halides 0.05 to 0.27 too low."}, "notes": ["A learned potential took the relaxation's first steps, and DFT finished it. No distortion of lower symmetry was looked for, except any that an order of spins or orbitals brings, so the crystal may be unstable against one.", "The values with spin–orbit coupling rest on a further run, with no atom moved and the spins started along c. All the others leave it out.", "The hull is built from a list of measured and predicted phases of these elements, in the same method. Most of those were relaxed by a learned potential and then loosely by DFT, which in a few left the potential's cell as it was.", "The energies of the metals with a U, and of O₂, F₂ and Cl₂, each have a shift that is fitted to measured formation enthalpies.", "The density takes Pu's mass number as 244.", "The formation energy is relative to fcc Ag, hcp Mg, Pu's fitted energy and Cl₂'s fitted energy.", "Our list of phases has no other structure of this formula, so none was compared.", "The moments on plutonium are the spins alone, without the orbital moment, which opposes the spin and is usually as large or larger. The real moments on plutonium, and their order, may be quite different, or they may vanish. With five 5f electrons plutonium's real moment is about 1 μB at most, and with six it is zero, so a larger spin here doesn't mean a larger real moment.", "Plutonium has no stable isotope, so this crystal is radioactive.", "The formation energy isn't corrected for spin–orbit coupling.", "In our tests on NpO₂ and PuO₂, the gap in r²SCAN+U was 0.9 to 1.4 eV too narrow (against the measured gaps in McCleskey et al., J. Appl. Phys. 113, 013515, 2013).", "r²SCAN+U can choose the wrong magnetic order, or give one to a crystal that really has none."], "caution": "Some of these results are doubtful; see the notes after them.", "values": {"formation_energy_eV_per_atom": -1.91, "energy_above_hull_meV_per_atom": 40, "band_gap_eV": 1.97, "gap_is_direct": false, "least_direct_gap_eV": 1.99, "density_g_per_cm3": 4.21, "volume_Å3_per_atom": 25.78, "magnetic_order": "ferromagnetic", "kind_of_order_is_decided_in_this_method": false, "net_moment_μB_per_formula_unit": 5.0, "band_gap_with_spin_orbit_eV": 1.87, "dimensions_of_bonding": 3, "is_polar": false, "nearest_neighbours_Å": {"Mg–Cl": 2.52, "Pu–Cl": 2.74, "Ag–Cl": 2.79}, "neighbours": {"Ag": "6 Cl at 2.79 Å [AgCl₆ octahedron]", "Mg": "6 Cl at 2.52 Å [MgCl₆ octahedron]", "Pu": "6 Cl at 2.74 Å [PuCl₆ octahedron, angles 80 to 95°]", "Cl": "1 Mg at 2.52 Å, 1 Pu at 2.74 Å and 1 Ag at 2.79 Å"}, "shortest_distances_of_other_pairs_Å": {"Mg–Pu": 3.88}, "lowest_mixture_of_other_formulas": [{"formula": "PuCl3", "space_group": "P6_3/m", "share_of_atoms": 0.444, "formation_energy_eV_per_atom": -2.461, "structure_is_from": "the Materials Project"}, {"formula": "MgCl2", "space_group": "R-3m", "share_of_atoms": 0.333, "formation_energy_eV_per_atom": -2.148, "structure_is_from": "the Materials Project"}, {"formula": "AgCl", "space_group": "Fm-3m", "share_of_atoms": 0.222, "formation_energy_eV_per_atom": -0.63, "structure_is_from": "the Materials Project"}], "energy_above_that_mixture_meV_per_atom": 40}, "structure": {"cell": {"a": 6.72, "c": 11.866}, "sites": [["Ag", "2b", 0, 0, 0], ["Mg", "2c", "1/3", "2/3", 0.25], ["Pu", "2d", "2/3", "1/3", 0.25], ["Cl", "12i", 0.0256, 0.3598, 0.1289]], "relaxed_in": "r²SCAN+U (U = 1 eV on Pu)", "before_relaxation": {"source": "a calculated one from the Alexandria database", "space_group": "P-31c", "cell": {"a": 6.758, "c": 12.06}, "sites": [["Ag", "2b", 0, 0, 0], ["Mg", "2c", "1/3", "2/3", 0.25], ["Pu", "2d", "2/3", "1/3", 0.25], ["Cl", "12i", 0.0229, 0.36, 0.1309]]}}, "notes_on_the_results": {"notes": ["The lowest orders that were compared lie within 1 meV per magnetic atom of each other, so in this method the crystal would order only below about 10 K, if at all, unless other pairs of spins couple more strongly.", "Through its 6 Cl, Ag shares corners with 6 Mg and 6 Pu. Through its 6 Cl, Mg shares edges with 3 Pu, and corners with 6 Ag. Through its 6 Cl, Pu shares edges with 3 Mg, and corners with 6 Ag.", "The magnetic order is undecided, since the lowest states are too close to rank with confidence.", "An order of the f orbitals strains the crystal by up to 0.5%, which is averaged out in the structure that is given.", "Occupations of the f shells' natural orbitals, out of 1 for each spin, with U = 1 eV on Pu: Pu, majority 1.00, 0.99 × 4, 0.08, 0.06 and minority 0.05, 0.04, 0.03, 0.02, 0.01 × 2, 0.00. These 5f orbitals are found without spin–orbit coupling, which would mix them, so the real states are combinations of them.", "The electrons with a U may settle in several states, and this is the lowest that a search found in this cell. The orbitals with a U have less symmetry than the starting structure, and the atoms were free to follow.", "The band gap is indirect, from Γ to a point near k = (0.33, 0, 0). Both edges of the gap belong to the majority spin. The least direct gap within one spin lies at a point near k = (0.22, 0, 0). Here k is in the reciprocal axes of the conventional cell."]}, "run_times": {"relaxation_and_ground_state": ["The learned potential PET-OMat, first guess at the structure, which DFT may not use (18 atoms): 9 s on 4 vCPUs (AMD EPYC).", "r²SCAN+U single point, 13 runs (18 atoms, spin-polarised): from 35 s (18 k-points, light settings) to 7.9 min (32 k-points) on 4 vCPUs (Intel Xeon), summing to 23 min.", "r²SCAN+U single point, 10 runs (spin-polarised): from 22 s (36 atoms, 12 k-points, light settings) to 4.5 min (18 atoms, 32 k-points) on 16 vCPUs, summing to 14 min.", "r²SCAN+U search for the lowest filling of the orbitals, 3 runs (18 atoms, 12 k-points, spin-polarised, light settings): 34 s to 8.7 min each on 4 vCPUs (Intel Xeon), summing to 13 min.", "r²SCAN+U relaxation, 5 runs (18 atoms, spin-polarised): from 99 s (24 k-points, 6 steps) to 5.2 min (108 k-points, 2 steps) on 16 vCPUs (Intel Xeon), summing to 16 min.", "r²SCAN+U single point with band energies, 3 runs (18 atoms, spin-polarised): from 29 s (18 k-points, bands at 15 k-points) to 2.7 min (108 k-points, bands at 56 k-points) on 16 vCPUs (Intel Xeon), summing to 4.6 min.", "r²SCAN+U+SOC single point with band energies (18 atoms, 18 k-points, bands at 15 k-points): 8.8 min on 16 vCPUs (Intel Xeon).", "Together these used 14 vCPU-hours."]}}